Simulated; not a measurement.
{"formula": "Sr2RhAs", "space_group": "Amm2", "property": "plasma frequency and Fermi velocity", "method": {"name": "r²SCAN+rVV10", "program": "The DFT code and BoltzTraP2 26.3.1", "known_error": "In our tests on 28 metals, its plasma frequencies missed the measured ones by 13% in the median and were mostly too high, most of all in the magnets Fe and FeSn, at 1.7 and 2.6 times the measured."}, "notes": ["BoltzTraP2 interpolated the bands from 808 irreducible k-points. The sums over the Fermi surface are at 300 K, without spin–orbit coupling. The plasma frequency is Drude's, unscreened. All electrons are taken to have one mean free path λ, which isn't calculated. Correlations that make electrons heavier are left out."], "values": {"plasma_frequency_eV": 1.95, "rms_fermi_velocity_1e5_m_per_s": 3.42, "resistivity_times_mean_free_path_1e-16_ohm_m2": 50.2, "lowest_plasma_frequency_eV": 1.0, "highest_plasma_frequency_eV": 3.04, "resistivity_times_mean_free_path_along_best_axis_1e-16_ohm_m2": 23.4, "resistivity_times_mean_free_path_along_worst_axis_1e-16_ohm_m2": 119}, "structure": {"cell": {"a": 4.561, "b": 4.62, "c": 10.203}, "sites": [["Sr", "2a", 0, 0, 0], ["Sr", "2b", 0.5, 0, 0.2903], ["Rh", "2a", 0, 0, 0.691], ["As", "2b", 0.5, 0, 0.5976]], "relaxed_in": "r²SCAN+rVV10", "starting_structure": "a calculated one from the Alexandria database"}, "ground_state": {"method": "r²SCAN+rVV10", "program": "dft", "energy_above_hull_meV_per_atom": 132, "magnetic_order": "none"}, "notes_on_the_results": {"notes": ["The plasma frequency is 3.04 eV along a, 1.08 along c and 1.00 along b, with a root mean square of 1.95. On their own k-mesh, these sums have 0.33 states per eV and atom at the Fermi level.", "The resistivity times λ is 23.4 × 10⁻¹⁶ Ω m² along a, 117 along b and 119 along c, with a harmonic mean of 50.2."]}, "run_times": {"this_property": ["r²SCAN+rVV10 single point with band energies (4 atoms, 420 k-points, bands at 125 k-points): 15 s on 4 vCPUs (AMD EPYC).", "r²SCAN+rVV10 single point with band energies, 4 runs (4 atoms, 420 k-points): from 6 s (bands at 323 k-points) to 19 s (bands at 320 k-points) on 16 vCPUs, summing to 50 s.", "BoltzTraP2, band interpolation and Boltzmann transport, 3 runs (4 atoms, 2 bands): from 2 s (125 irreducible k-points) to 4 s (808 irreducible k-points) on 4 vCPUs (Intel Xeon), summing to 9 s.", "Together these used 15 vCPU-minutes."]}}